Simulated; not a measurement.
{"formula": "Ba2MnNbO6", "space_group": "I4/mmm", "property": "infrared spectrum", "method": {"name": "r²SCAN+U (U = 1.7 eV on Mn), from the harmonic vibrations at Γ and the Born charges, with those charges from Berry phases, and with the electronic permittivity in HSE06", "program": "dft", "known_error": "In our tests of r²SCAN on 200 measured infrared and Raman lines of 41 crystals, half of the frequencies were within 1.6% and nine in ten within 7%, soft ones worst, but no intensity was compared with a measurement; none of those tests was on a magnet."}, "notes": ["In our tests HSE06's electronic permittivity was 5% below the measured one in MnO, and 7 to 25% below PBEsol+U's in four oxides.", "By symmetry, the optical modes are 2A1g + 2B1g + B2g + 3Eg, seen in Raman spectra alone; 4A2u + 5Eu, seen in infrared spectra alone; and A2g + B1u, seen in neither.", "Only a few kinds of bond are examined in naming a mode's motion, so it may also stretch others.", "The magnetic order has less symmetry than the atoms, and the modes are averaged over its domains, so any splitting that it causes is left out.", "The lines are at their harmonic, transverse frequencies. Stability away from Γ wasn't calculated. Intensities are areas, averaged over directions and for a mole of the formula as it's written. A relative one has the largest as 100, and is null where symmetry forbids the line. Brackets give the direction of the field that is absorbed. Only the main shares of the kinetic energy are given.", "The remaining notes are on the crystal's structure and ground state.", "In our tests on oxides, the gap in r²SCAN with a U missed measured ones by 0.5 eV on average, and was about as often too wide as too narrow.", "r²SCAN+U can choose the wrong magnetic order, or give one to a crystal that really has none."], "structure": {"cell": {"a": 5.6, "c": 8.588}, "sites": [["Ba", "4d", 0, 0.5, 0.25], ["Mn", "2a", 0, 0, 0], ["Nb", "2b", 0, 0, 0.5], ["O", "4e", 0, 0, 0.2709], ["O", "8h", 0.2458, 0.2458, 0]], "relaxed_in": "r²SCAN+U (U = 1.7 eV on Mn)", "starting_structure": "a calculated one from the Materials Project"}, "values": {"infrared_active_lines": 9, "strongest_line_cm-1": 231, "its_intensity_km_per_mol": 5597, "total_intensity_km_per_mol": 14578, "highest_polar_longitudinal_frequency_cm-1": 735, "lines": [{"frequency_cm-1": 110, "symmetry": "B1g", "relative_intensity": null, "raman_active": true, "kinetic_energy": "Ba 100%"}, {"frequency_cm-1": 120, "symmetry": "Eg", "relative_intensity": null, "raman_active": true, "kinetic_energy": "Ba 80%, O 20%"}, {"frequency_cm-1": 128, "symmetry": "A2g", "relative_intensity": null, "raman_active": false, "kinetic_energy": "O 100%"}, {"frequency_cm-1": 141, "symmetry": "A2u (∥ c)", "relative_intensity": 12, "raman_active": false, "kinetic_energy": "Ba 44%, O 37%, Nb 17%"}, {"frequency_cm-1": 146, "symmetry": "Eu (⊥ c)", "relative_intensity": 6, "raman_active": false, "kinetic_energy": "Ba 47%, Nb 20%, O 20%"}, {"frequency_cm-1": 156, "symmetry": "Eg", "relative_intensity": null, "raman_active": true, "kinetic_energy": "O 80%, Ba 20%"}, {"frequency_cm-1": 170, "symmetry": "A2u (∥ c)", "relative_intensity": 17, "raman_active": false, "kinetic_energy": "Mn 82%", "motion": "stretches Mn–O"}, {"frequency_cm-1": 231, "symmetry": "Eu (⊥ c)", "relative_intensity": 100, "raman_active": false, "kinetic_energy": "O 75%, Nb 20%"}, {"frequency_cm-1": 263, "symmetry": "B1u", "relative_intensity": null, "raman_active": false, "kinetic_energy": "O 100%"}, {"frequency_cm-1": 285, "symmetry": "Eu (⊥ c)", "relative_intensity": 25, "raman_active": false, "kinetic_energy": "O 75%, Nb 24%"}, {"frequency_cm-1": 335, "symmetry": "A2u (∥ c)", "relative_intensity": 19, "raman_active": false, "kinetic_energy": "Nb 55%, O 44%"}, {"frequency_cm-1": 362, "symmetry": "Eu (⊥ c)", "relative_intensity": 5, "raman_active": false, "kinetic_energy": "Mn 69%, Nb 18%"}, {"frequency_cm-1": 394, "symmetry": "Eg", "relative_intensity": null, "raman_active": true, "kinetic_energy": "O 100%"}, {"frequency_cm-1": 422, "symmetry": "B1g", "relative_intensity": null, "raman_active": true, "kinetic_energy": "O 100%"}, {"frequency_cm-1": 470, "symmetry": "B2g", "relative_intensity": null, "raman_active": true, "kinetic_energy": "O 100%", "motion": "stretches Nb–O and Mn–O"}, {"frequency_cm-1": 514, "symmetry": "A2u (∥ c)", "relative_intensity": 19, "raman_active": false, "kinetic_energy": "O 85%", "motion": "stretches Nb–O"}, {"frequency_cm-1": 517, "symmetry": "Eu (⊥ c)", "relative_intensity": 57, "raman_active": false, "kinetic_energy": "O 98%", "motion": "stretches Mn–O and Nb–O"}, {"frequency_cm-1": 517, "symmetry": "A1g", "relative_intensity": null, "raman_active": true, "kinetic_energy": "O 100%", "motion": "stretches Nb–O and Mn–O"}, {"frequency_cm-1": 780, "symmetry": "A1g", "relative_intensity": null, "raman_active": true, "kinetic_energy": "O 100%", "motion": "stretches Nb–O and Mn–O"}]}, "ground_state": {"method": "r²SCAN+U", "program": "dft", "energy_above_hull_meV_per_atom": 1, "magnetic_order": "antiferromagnetic"}, "notes_on_the_results": {"notes": ["The Born charges, as means over directions and each element's atoms, are 2.78 for Ba, 4.32 for Mn, 7.46 for Nb and −2.89 for O. A line's dipole needn't follow from the mean Born charges, since their principal values run from −5.23 to −1.71 for O."]}, "run_times": {"this_property": ["r²SCAN+U finite-difference Γ-point phonons with their ground state (20 atoms, 96 k-points, spin-polarised): 3.4 min on 16 vCPUs (AMD EPYC).", "r²SCAN+U single point with Berry-phase polarisation, 16 runs (20 atoms, 245 k-points, spin-polarised): 11 s to 1.7 min each on 16 vCPUs, summing to 13 min.", "HSE06 single point (20 atoms, 32 k-points, spin-polarised): 3.5 min on 16 vCPUs (Intel Xeon).", "HSE06 DFPT permittivity and Born charges with their ground state (20 atoms, 32 k-points, further k-points of its own for the field's response, spin-polarised): 6.7 min on 32 vCPUs (Intel Xeon).", "Together these used 8.8 vCPU-hours."]}}